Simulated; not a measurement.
{"formula": "Bi6Cr2O15", "space_group": "Ccc2", "property": "spin–orbit splittings at the band edges", "method": {"name": "r²SCAN with spin–orbit coupling", "program": "dft", "known_error": "In our tests on 11 semiconductors with no atom heavier than tellurium, r²SCAN's split-off energies were typically 5% under the measured ones (in Carrier and Wei, arXiv:cond-mat/0403409), while its gaps are usually too narrow, and its spin splittings have had only one test against measurement (Sakano et al., arXiv:1205.3005)."}, "notes": ["The bands, and so the gap, were made self-consistent with spin–orbit coupling, with no atom moved.", "Coordinates of k are in the reciprocal axes of the conventional cell."], "values": {"r²SCAN_gap_without_the_coupling_eV": 2.53, "r²SCAN_gap_with_the_coupling_eV": 2.57, "valence_top_at": "near k = (0.58, 0, 0)", "conduction_bottom_at": "near k = (0.08, 0, 0)", "valence_spin_splitting_meV": 6, "conduction_spin_splitting_meV": 7, "conduction_spin_splitting_coefficient_α_eV_Å": 0.09}, "structure": {"cell": {"a": 12.466, "b": 19.912, "c": 5.921}, "sites": [["Bi", "8d", 0.0993, 0.2015, -0.0005], ["Bi", "8d", 0.1081, 0.0642, 0.3989], ["Bi", "8d", 0.1817, 0.4326, 1], ["Cr", "8d", 0.131, 0.3378, 0.5285], ["O", "4a", 0, 0, 0.2231], ["O", "8d", 0.0104, 0.1568, 0.2768], ["O", "8d", 0.0493, 0.275, 0.5871], ["O", "8d", 0.0679, 0.4088, 0.5349], ["O", "8d", 0.1555, 0.097, 0.0517], ["O", "8d", 0.1867, 0.3279, 0.2794], ["O", "8d", 0.2245, 0.3408, 0.7301], ["O", "8d", 0.2478, 0.4982, 0.2642]], "relaxed_in": "r²SCAN", "starting_structure": "a calculated one from the Materials Project"}, "ground_state": {"method": "r²SCAN", "program": "dft", "energy_above_hull_meV_per_atom": 0, "magnetic_order": "none"}, "notes_on_the_results": {"notes": ["Without the coupling, neither edge is a threefold level that lies clear of the other bands, so no split-off energy is given.", "Spins at the valence edge: the band's two branches lie 6.2 meV apart. The edge lies 0.163 Å⁻¹ from the zone-boundary point k = (0.5, 0.5, 0), where time reversal makes them meet, and 13 meV higher than the band there. That is more than the splitting, so the edge has been moved by something else, and no linear coefficient describes it. Close to that point the band's branches part by 2αk, with α of 0.11 eV Å roughly along [3 2 0] and next to nothing across it, which doesn't count as the edge's.", "Spins at the conduction edge: the band's two branches lie 7.2 meV apart. The edge lies 0.042 Å⁻¹ from Γ, where time reversal makes them meet, and 1.8 meV lower than the band there. Near Γ they part by 2αk, with a linear coefficient α of 0.09 eV Å along [1 0 0] and next to nothing across it. The spins keep mostly to one axis, along [0 1 0]. Their component along it makes up 95% of their squared length, with each direction of k weighted by its splitting squared. Rashba's pattern makes up 71% of the spins' squared length, with the same weights.", "The remaining notes are on the crystal's structure and ground state.", "Without spin–orbit coupling, a wide gap in r²SCAN of an oxide of Bi is typically within about 10% of the measured edge of absorption."]}, "run_times": {"this_property": ["r²SCAN+SOC single point with band energies (46 atoms, 16 k-points, with a search for the band edges over many further k-points): 5.3 min on 16 vCPUs (AMD EPYC)."]}}